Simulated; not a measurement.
{"formula": "CdZn4Te4Se", "space_group": "Imm2", "property": "core-level binding energy in X-ray photoemission", "of": {"line": "Cd 3d5/2"}, "method": {"name": "HSE06 without the valence electrons' spin–orbit coupling, with a core electron taken out of one atom in a supercell of 40 atoms, and the valence electrons relaxed (ΔSCF)", "program": "dft", "known_error": "In our tests without moments, this calculation in HSE06 put 15 measured lines of elements past Ti too low by 0.4 to 2.8 eV, so only differences between one element's crystals should be set against measurements."}, "notes": ["The hole leaves the supercell charged. The DFT code adds 0.26 eV for its periodic images, with the electrons' permittivity of 7.5 to 7.6 that it gives in r²SCAN.", "Counted from the valence band's top, an energy tells as much of that top as of the atom's charge, and a spectrum that is counted from the Fermi level would lie higher.", "If the valence band's top is mainly of the p states of Te, spin–orbit coupling would raise it, and the energy with it, by tenths of an eV.", "The energies are the calculation's own, with no measured line to set their scale. In the supercell, the DFT code's search for a lower state of the electrons was off. Satellites, vibrations and surfaces are left out.", "The remaining notes are on the crystal's structure and ground state.", "The gap in r²SCAN+rVV10 is typically 20 to 30% too narrow, by our tests.", "With spin–orbit coupling a gap in r²SCAN+rVV10 is usually too narrow, so it needn't be nearer the real one than the gap without."], "structure": {"cell": {"a": 4.304, "b": 21.417, "c": 6.097}, "sites": [["Cd", "2a", 0, 0, 0], ["Zn", "4d", 0, 0.2029, 0.0334], ["Zn", "4d", 0, 0.4032, 0.0313], ["Te", "4d", 0, 0.1029, 0.2845], ["Te", "4d", 0, 0.3027, 0.2844], ["Se", "2b", 0, 0.5, 0.2459]], "relaxed_in": "r²SCAN+rVV10", "starting_structure": "a calculated one, made by putting other elements into a structure from the Materials Project or the Crystallography Open Database and relaxing it with the learned potential PET-OMat"}, "values": {"binding_energy_from_the_valence_band_top_eV": 402.26, "counted_from": "the valence band's top"}, "ground_state": {"method": "r²SCAN+rVV10", "program": "dft", "energy_above_hull_meV_per_atom": 13, "magnetic_order": "none"}, "notes_on_the_results": {"notes": ["The same calculation in plain r²SCAN gives 404.80 eV. Part of that difference is the core's own, and alike in all of the element's crystals."]}, "run_times": {"this_property": ["HSE06 single point (10 atoms, 32 k-points): 40 s on 16 vCPUs (AMD EPYC).", "r²SCAN DFPT permittivity and Born charges with their ground state (10 atoms, 60 k-points, 405-point k-mesh for the density and further k-points of its own for the field's response): 1.7 min on 16 vCPUs (AMD EPYC).", "pydefect, image-charge correction: 2 s on 4 vCPUs (AMD EPYC).", "HSE06 ΔSCF core-level binding energy from a ground state and a spin-polarised core-hole run (40 atoms, 8 k-points): 48 min on 32 vCPUs (Intel Xeon).", "r²SCAN+rVV10 single point (10 atoms, 32 k-points): 11 s on 4 vCPUs (AMD EPYC).", "r²SCAN single point (10 atoms, 32 k-points): 12 s on 4 vCPUs (AMD EPYC).", "r²SCAN ΔSCF core-level binding energy from a ground state and a spin-polarised core-hole run (40 atoms, 8 k-points): 1.9 min on 16 vCPUs (AMD EPYC).", "Together these used 27 vCPU-hours."]}}